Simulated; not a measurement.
{"material": "amorphous Zr₇₅Al₁₅Ta₁₀ oxide", "nominal_atomic_percent": {"Al": 5.04, "O": 66.39, "Ta": 3.36, "Zr": 25.21}, "how_its_cells_were_made": "The learned potential PET-MAD-S 1.6 cooled 6 melts of about 99 atoms (starting temperature 3500 to 4200 K) at 76 to 93 K/ps, with its pressure corrected to DFT's, to 45% of their starting temperature, and then to 300 K in a few ps. VASP, in r²SCAN+rVV10 without spin, then relaxed each glass's atoms and volume at 0 K. Springs kept the hot anions from pairing. So fast a quench leaves more disorder than a real glass has, and the composition may really crystallise or unmix.", "cell": "Number 6 of 6. One cell's values scatter about the glass's.", "atoms_in_the_cell": {"Al": 6, "O": 69, "Ta": 4, "Zr": 25}, "structure": {"method": "A learned potential's quench, last relaxed in r²SCAN+rVV10 by our DFT code.", "cubic_cell_side_angstrom": 10.735, "positions_angstrom": {"Al": [[8.66, 1.99, 4.06], [6.19, 3.58, 2.98], [6.91, 3.01, 6.05], [3.75, 8.32, 4.4], [4.63, 8.41, 1.42], [9.87, 0.67, 0.71]], "O": [[5.71, 3.49, 4.77], [1.22, 2.21, 9.5], [9.6, 7.84, 3.75], [7.51, 9.66, 0.71], [10.3, 1.57, 7.05], [8.48, 5.06, 10.1], [2.25, 7.55, 3.74], [2.2, 4.36, 1.07], [0.41, 5.96, 9.57], [3.52, 3.66, 9.65], [9.3, 0.38, 3.83], [8.66, 3.61, 6.23], [6.86, 0.0, 2.92], [7.72, 6.55, 5.32], [1.14, 0.26, 5.22], [10.2, 10.01, 1.77], [5.01, 9.52, 9.01], [3.0, 7.84, 0.97], [10.07, 0.3, 9.76], [1.74, 10.19, 10.51], [10.46, 4.33, 0.73], [6.89, 2.03, 7.56], [10.54, 4.15, 7.99], [3.74, 1.66, 7.88], [0.58, 6.88, 1.78], [3.06, 1.74, 0.95], [7.28, 10.68, 9.16], [6.57, 5.34, 3.42], [7.22, 8.21, 7.91], [4.34, 6.77, 8.25], [1.89, 2.74, 6.03], [7.32, 1.53, 5.12], [4.79, 7.52, 5.66], [10.71, 7.52, 6.1], [6.4, 4.64, 6.88], [10.34, 2.68, 4.34], [4.5, 9.85, 3.85], [7.36, 7.75, 2.58], [4.58, 7.38, 2.91], [2.02, 2.27, 3.26], [9.62, 9.63, 7.62], [6.17, 4.96, 9.24], [2.92, 9.18, 5.82], [2.34, 10.33, 8.09], [0.64, 5.17, 5.87], [2.18, 5.1, 8.1], [8.65, 2.79, 9.35], [10.68, 8.34, 10.39], [5.65, 7.79, 0.12], [4.53, 5.54, 0.73], [8.33, 5.6, 1.58], [9.24, 6.34, 7.73], [5.33, 2.0, 2.25], [5.02, 10.46, 6.59], [6.46, 3.86, 1.02], [1.63, 7.79, 8.05], [8.06, 7.41, 10.31], [3.97, 1.47, 4.71], [7.64, 9.3, 5.09], [4.25, 4.2, 2.85], [10.58, 1.97, 1.7], [8.25, 1.41, 0.75], [9.98, 5.23, 3.49], [1.93, 4.96, 3.64], [3.94, 4.87, 6.01], [4.67, 10.17, 1.29], [5.17, 1.55, 10.22], [1.98, 10.25, 2.58], [7.96, 3.06, 2.88]], "Ta": [[6.87, 8.8, 9.69], [8.28, 6.31, 3.4], [0.53, 6.18, 7.56], [0.02, 3.2, 6.27]], "Zr": [[8.69, 8.14, 6.51], [0.57, 9.47, 8.82], [1.25, 8.81, 1.23], [5.52, 0.77, 8.31], [8.57, 3.45, 0.73], [3.37, 3.48, 4.64], [6.38, 0.63, 0.96], [6.55, 5.88, 0.24], [3.08, 6.07, 2.15], [8.17, 4.56, 8.18], [0.55, 6.64, 4.3], [9.86, 6.49, 0.23], [4.31, 4.88, 8.09], [5.77, 5.78, 5.27], [4.33, 3.42, 0.78], [8.4, 9.45, 2.81], [3.78, 8.52, 7.53], [0.66, 3.77, 2.5], [3.63, 0.72, 2.7], [0.52, 0.7, 3.47], [2.78, 1.11, 9.76], [1.43, 4.15, 9.79], [2.81, 0.53, 6.23], [8.87, 1.05, 8.35], [6.15, 10.56, 4.86]]}}, "density": {"method": "The volume that VASP's r²SCAN+rVV10 gave after the learned potential's quench.", "known_error": "It was 4% from the measured density (root mean square) in 45 oxide glasses and dense films.", "g_per_cm3": 5.73}, "thermal_conductivity": {"method": "Calculated by the harmonic theory of Allen and Feldman, in r²SCAN+rVV10 without spin, by our plane-wave PAW DFT code. That relaxed the cell's atoms again at its volume, to 0.003 eV/Å, and found its force constants by perturbation theory, at 500 eV and Γ. They were interpolated to 4×4×4 wavevectors, with the long-ranged forces of the Born charges. A mode's diffusivity sums its couplings to the others by the heat flux, and we gave that sum's delta function a Gaussian's standard deviation of 1.2 meV, which is four spacings of the lower half of the modes. The modes have Bose–Einstein statistics, and the structure is frozen at every temperature. Anharmonicity, the long free paths of sound waves, any electrons' heat and a film's interfaces are left out.", "known_error": "It usually reads low, and it failed its check on films. For about 55 bulk oxide glasses at room temperature, it gave a median 0.8 of the measured value, and 0.65 to 1.1 for eight in ten. About a quarter of those were measured as diffusivities, which we multiplied by our own heat capacities. For 19 oxide and nitride films the median was 0.8 too, but that range was 0.5 to 1.6, and it predicted the changes between one laboratory's films no better than assuming none. In–Zn and In–Ga–Zn oxides read 0.45 to 0.75, and no oxide of Hf or Zr could be checked. Other temperatures are nearly unchecked, and the cold values can be much lower still, as Si₃N₄'s was at 100 K.", "at_300_k_w_per_m_k": 1.04, "along_x_y_and_z_at_300_k_w_per_m_k": [1.05, 1.04, 1.03], "by_temperature_w_per_m_k": {"100 K": 0.473, "150 K": 0.685, "200 K": 0.842, "250 K": 0.956, "300 K": 1.04, "400 K": 1.14, "500 K": 1.2, "600 K": 1.23}}, "dielectric_response": {"method": "Perturbation theory in r²SCAN+rVV10 by our DFT code, on a shifted 2×2×2 mesh, with the ions' part from the harmonic modes at Γ. One soft mode can dominate that part in a cell.", "known_error": "These weren't themselves checked against measurements. In 356 oxide cells both constants were a median 2% above those of a method in VASP, whose static constant erred by about 25% against measured oxides. That one was 1.6 to 1.8 times too high for five of nine films with much La or Zr, and only 0.4 to 0.6 of the four highest measured constants, those of Nb₂O₅, SrTa₂O₆, LaLuO₃ and a bismuth borate.", "electronic_dielectric_constant": 4.59, "static_dielectric_constant": 21.7, "mean_born_charges_e": {"Al": 3.11, "O": -2.5, "Ta": 6.03, "Zr": 5.18}}, "run_times": ["r²SCAN+rVV10 relaxation, perturbation theory with a field and Allen–Feldman sums in our DFT code (104 atoms): 715 s on 16 vCPUs (AMD EPYC)."]}